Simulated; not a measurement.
{"formula": "NaPbBrF2", "space_group": "P4mm", "property": "refractive index and optical absorption", "method": {"name": "r²SCAN with spin–orbit coupling, by independent particles, with the shift that would give HSE06's gap without the coupling, and without excitons, local fields or phonons", "program": "dft", "known_error": "In our tests it missed 15 measured gaps of compounds of Tl, Pb or Bi by 0.4 eV on average, mostly too low, and eight refractive indices were 4% too high."}, "notes": ["Each transition is smeared by 0.1 eV, which limits how well an onset is placed.", "In our tests on five halides of Tl or Pb, HSE06's gap with the coupling was 0.4 to 1.0 eV narrower than the measured one.", "The remaining notes are on the crystal's structure and ground state.", "Without spin–orbit coupling, the gap in r²SCAN of a halide of Tl or Pb is typically about 10% too narrow.", "With spin–orbit coupling a gap in r²SCAN is usually too narrow, so it needn't be nearer the real one than the gap without."], "structure": {"cell": {"a": 4.114, "c": 6.664}, "sites": [["Na", "1a", 0, 0, 0], ["Pb", "1b", 0.5, 0.5, 0.3343], ["Br", "1a", 0, 0, 0.571], ["F", "2c", 0.5, 0, 0.1372]], "relaxed_in": "r²SCAN", "starting_structure": "a calculated one from the Alexandria database"}, "values": {"refractive_index_at_long_wavelengths": 1.81, "electronic_permittivity": 3.29, "refractive_index_at_589_nm": 1.87, "refractive_index_at_589_nm_by_polarisation": {"across c": 1.91, "along c": 1.77}, "birefringence_at_long_wavelengths": 0.116, "birefringence_at_589_nm": 0.139, "abbe_number": 20, "onset_of_direct_absorption_at_1_per_μm_eV": 4.44, "onset_above_band_gap_eV": 0.47, "onset_of_direct_absorption_at_10_per_μm_eV": 4.76, "direct_absorption_at_589_nm_per_μm": 0, "efficiency_of_an_ideal_solar_cell_0.5_μm_thick_by_direct_absorption_percent": 0.0}, "ground_state": {"method": "r²SCAN", "program": "dft", "energy_above_hull_meV_per_atom": 11, "magnetic_order": "none"}, "notes_on_the_results": {"notes": ["Every transition is moved up by 0.64 eV, which without the coupling would make the least direct gap 4.89 eV, as in HSE06. The coupling narrows r²SCAN's least direct gap by 0.45 eV, to 3.80 eV, which the shift makes 4.44 eV. It narrows r²SCAN's band gap by 0.39 eV, and the same change turns the 4.37 eV in HSE06 into 3.97 eV.", "The polarisations' onsets lie close together: their spread, from where one reaches 1 per μm to where all do, is 0.02 eV.", "Up to 11 eV, the mean ε₂, smoothed by 0.1 eV, has peaks of 5.0 at 5.1 eV, 4.2 at 7.4 eV and 3.3 at 8.5 eV.", "Without the coupling, by the same functional and shift, absorption would reach 1 per μm at 4.89 eV, which is 0.52 eV above its band gap of 4.37 eV; the index at 589 nm would be 1.83; the Abbe number would be 25.0; a film's efficiency would be 0.0%."]}, "run_times": {"this_property": ["r²SCAN single point, 2 runs (5 atoms): 4 s (96 k-points) and 10 s (384 k-points) on 4 vCPUs (AMD EPYC).", "HSE06 single point with band energies (5 atoms, 75 k-points, bands at 5 k-points): 14 s on 16 vCPUs (Intel Xeon).", "r²SCAN+SOC single point with band energies (5 atoms, 96 k-points, with a search for the band edges over many further k-points): 6 s on 16 vCPUs (Intel Xeon).", "r²SCAN+SOC single point with independent-particle optics (5 atoms, 128 k-points, 27,648-point k-mesh for the optics, 88 bands): 5.0 min on 16 vCPUs (AMD EPYC).", "r²SCAN single point with independent-particle optics (5 atoms, 128 k-points, 27,648-point k-mesh for the optics, 44 bands): 2.5 min on 16 vCPUs (AMD EPYC).", "r²SCAN single point with independent-particle optics (5 atoms, 150 k-points, 75-point k-mesh for the optics, 44 bands, k·p interpolation between the k-points): 16 s on 4 vCPUs (AMD EPYC).", "Together these used 2.1 vCPU-hours."]}}